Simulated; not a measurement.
{"formula": "Se2F", "space_group": "P1", "property": "relaxed structure and formation energy", "method": {"name": "r²SCAN+rVV10", "program": "dft", "known_error": "On crystals of molecules or chains in our tests, it missed measured formation enthalpies by 0.07 eV per atom and volumes by 3% on average; but in 131 F-rich crystals, r²SCAN+rVV10, mostly without a U, made every volume smaller than the measured one, by 6% on average. Its competing phases and elements may have used any of our builds. Put on one zero, their energies agreed within 0.13 meV per atom in nine of ten, but about one magnetic run in fifty ended in another state."}, "notes": ["The hull is built from a list of measured and predicted phases of these elements, in the same method. Most of those were relaxed by a learned potential and then loosely by DFT, which in a few left the potential's cell as it was.", "A label such as Se1 counts that element's sites, in the structure's order.", "The formation energy is relative to trigonal Se and F₂ molecules.", "Our list of phases has no other structure of this formula, so none was compared.", "The gap in r²SCAN+rVV10 is typically 20 to 30% too narrow, by our tests."], "caution": "Some of these results are doubtful; see the notes after them.", "values": {"formation_energy_eV_per_atom": -0.668, "energy_above_hull_meV_per_atom": 96, "cohesive_energy_eV_per_atom": 2.76, "band_gap_eV": 1.25, "gap_is_direct": false, "least_direct_gap_eV": 1.29, "density_g_per_cm3": 4.43, "volume_Å3_per_atom": 22.09, "magnetic_order": "none", "dimensions_of_bonding": 1, "is_polar": true, "nearest_neighbours_Å": {"Se–F": 1.89, "Se–Se": 2.29}, "neighbours": {"Se1": "2 F at 1.89 and 1.91 Å (173° apart) and 2 Se at 2.38 and 2.47 Å", "Se2": "2 Se at 2.29 and 2.47 Å (93° apart)", "Se3": "2 Se at 2.29 and 2.41 Å (96° apart)", "Se4": "2 Se at 2.38 and 2.41 Å (97° apart)", "F1": "1 Se at 1.89 Å", "F2": "1 Se at 1.91 Å"}, "lowest_mixture_of_other_formulas": [{"formula": "Se", "share_of_atoms": 0.583}, {"formula": "SeF4", "space_group": "P2_12_12_1", "share_of_atoms": 0.417, "formation_energy_eV_per_atom": -1.834, "structure_is_from": "the Materials Project"}], "energy_above_that_mixture_meV_per_atom": 96}, "structure": {"cell": {"a": 4.724, "b": 6.203, "c": 5.587, "alpha": 113.95, "beta": 113.12, "gamma": 93.83}, "sites": [["Se", "1a", 0, 0, 0], ["Se", "1a", 0.1832, 0.653, 0.7511], ["Se", "1a", 0.7078, 0.4829, 0.326], ["Se", "1a", 0.464, 0.2284, 0.4614], ["F", "1a", 0.1498, 0.1831, 0.8524], ["F", "1a", 0.8981, 0.8356, 0.1921]], "relaxed_in": "r²SCAN+rVV10", "before_relaxation": {"source": "a calculated one from the Alexandria database", "space_group": "P1", "cell": {"a": 4.964, "b": 6.115, "c": 6.32, "alpha": 118.37, "beta": 102.81, "gamma": 98}, "sites": [["Se", "1a", 0, 0, 0], ["Se", "1a", 0.068, 0.5754, 0.787], ["Se", "1a", 0.2989, 0.6315, 0.5084], ["Se", "1a", 0.4657, 0.2702, 0.375], ["F", "1a", 0.1664, 0.0862, 0.7908], ["F", "1a", 0.8337, 0.8715, 0.1809]]}}, "notes_on_the_results": {"notes": ["DFT reaches this structure both by itself and after a learned potential has taken the relaxation's first steps. No distortion of lower symmetry was looked for, except any that an order of spins or orbitals brings, so the crystal may be unstable against one.", "The crystal's relaxation moved far from the starting structure.", "The strongest bonds, judged by their lengths, form chains, and the shortest contact between those is Se–F at 2.78 Å.", "No moments survive from a start with parallel spins.", "The band gap is indirect, from the zone-boundary point k = (0, 0.5, −0.5) to a point near k = (0.25, −0.38, 0.31). The least direct gap lies at the zone-boundary point k = (0, 0.5, −0.5). Here k is in the reciprocal axes of the conventional cell."]}, "run_times": {"relaxation_and_ground_state": ["The learned potential PET-MAD, first guess at the structure, which DFT may not use (6 atoms): 19 s on 4 vCPUs (AMD EPYC).", "r²SCAN+rVV10 single point, 2 runs (6 atoms, spin-polarised): 16 s (60 k-points) and 17 s (72 k-points) on 4 vCPUs (AMD EPYC).", "r²SCAN+rVV10 relaxation, 3 runs (6 atoms): from 15 s (72 k-points, 14 steps) to 34 s (294 k-points, 11 steps) on 16 vCPUs (AMD EPYC), summing to 64 s.", "r²SCAN+rVV10 relaxation, 2 runs (6 atoms): 16 s (60 k-points, 9 steps) and 32 s (36 k-points, 18 steps) on 4 vCPUs (AMD EPYC).", "r²SCAN+rVV10 single point with band energies (6 atoms, 80 k-points, bands at 279 k-points): 9 s on 16 vCPUs (AMD EPYC).", "r²SCAN+rVV10 single point with band energies, 3 runs (6 atoms, 80 k-points): from 10 s (bands at 15 k-points) to 14 s (bands at 61 k-points) on 4 vCPUs (AMD EPYC), summing to 37 s.", "Together these used 29 vCPU-minutes."]}}